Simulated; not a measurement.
{"formula": "TiMn3Ir2Al2", "space_group": "P-4m2", "property": "Mössbauer parameters", "of": {"nucleus": "193Ir"}, "method": {"name": "r²SCAN", "program": "dft", "known_error": "These runs use the DFT code's usual PAW data, as the ground state did."}, "notes": ["The hyperfine field rests on the calculated magnetic order, leaves out its orbital and dipolar parts, which can be as large, and isn't given as a value. It has hardly been tested at this nucleus, and may be several times off.", "Spin–orbit coupling is left out, which can move the gradients at and beside Ir. In our tests it moved some heavy elements' by next to nothing, and Bi's in Bi₂Se₃ by over half.", "The gradients are those of the magnetic state, whose order, uneven filling of the orbitals or slight distortion can give a site a gradient or an asymmetry that the structure's symmetry forbids.", "The remaining notes are on the crystal's structure and ground state.", "r²SCAN can give a metal moments that are too large, or that the real one lacks, and can choose the wrong order.", "r²SCAN's large moments on Mn made several metals' volumes over 5% too large in our tests."], "structure": {"cell": {"a": 4.398, "c": 5.841}, "sites": [["Ti", "1a", 0, 0, 0], ["Mn", "1c", 0.5, 0.5, 0.5], ["Mn", "2g", 0, 0.5, 0.27], ["Ir", "2g", 0, 0.5, 0.7592], ["Al", "1b", 0.5, 0.5, 0], ["Al", "1d", 0, 0, 0.5]], "relaxed_in": "r²SCAN", "starting_structure": "a calculated one from the Open Quantum Materials Database"}, "values": {"sites": {"Ir": {"isomer_shift_mm_per_s": 0.84, "quadrupole_splitting_mm_per_s": 1.2, "Vzz_1e21_V_per_m2": 7.81, "asymmetry": 0.01, "Vzz_axis": "at right angles to c", "contact_hyperfine_field_T": null}}}, "ground_state": {"method": "r²SCAN", "program": "dft", "energy_above_hull_meV_per_atom": 1, "magnetic_order": "antiferromagnetic"}, "notes_on_the_results": {"notes": ["The parameters are for atoms at rest. Velocities are for the γ ray of 73 keV. The splitting has the sign of eQVzz, for the ground level's tabulated quadrupole moment Q of +751 mb (Stone, IAEA, INDC(NDS)-0833, 2021).", "At Ir the calculation gives a contact hyperfine field of size 52.4 T.", "By Löwdin's projections in the DFT code, Ir's d orbitals hold 8.14 electrons, and dxy + dx²−y² − (dxz + dyz)/2 − dz² is +0.07, with z along the axis of Vzz. These counts move charge from anions to cations, so they compare only between sites with like neighbours, and to about 0.03 electron. A positive imbalance makes Vzz more positive, but uneven p orbitals, which aren't counted, often outweigh it.", "The isomer shift is against Ir metal, from the density at the nucleus by a straight line that is fitted to the measured shifts of 7 sites. So few sites make the known error itself unsure, and five of them are complex ions, which we calculated in salts of our own choice."]}, "run_times": {"this_property": ["r²SCAN single point with electric field gradients (16 atoms, 800 k-points, spin-polarised): 6.8 min on 4 vCPUs (Intel Xeon).", "r²SCAN single point with electric field gradients on a coarser k-mesh as a check (16 atoms, 384 k-points, spin-polarised): 5.6 min on 4 vCPUs (Intel Xeon).", "r²SCAN single point (16 atoms, 384 k-points, spin-polarised): 30 s on 16 vCPUs (AMD EPYC).", "Together these used 58 vCPU-minutes."]}}